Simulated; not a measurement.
{"formula": "C6H6MnN4S2", "space_group": "P2_1/c", "property": "one free layer's structure and bands, and the energy to peel it off the crystal", "method": {"name": "r²SCAN+rVV10, with HSE06 for the gap that is marked so", "program": "dft", "known_error": "Layers with moments or a Hubbard U are all but untested against measurement, and in our tests of r²SCAN+rVV10 on others its exfoliation energies lay within the wide scatter of measurements for three crystals and 35% under the one measurement for a fourth, the gaps of 11 monolayers were on average a fifth narrower than tunnelling spectra give on a substrate (which itself narrows them), and the ionisation energies of three dichalcogenides were within 0.15 eV of the usual values on a substrate, so that with the narrow gaps their affinities came out 0.4 to 0.6 eV too large, while wide-gap BN's ionisation energy was 1.5 eV too small. Those tests were all without HSE06."}, "notes": ["X lies along the layer's a, and Y along its b.", "The layer's values leave out spin–orbit coupling.", "The free layer keeps the order of spins that it has within the crystal, and no other was tried.", "The shortest contact between the crystal's layers is N–H.", "The layer was relaxed with about 14 Å of vacuum between its images, keeping its symmetry, and wasn't tested for distortions or unstable vibrations. Its cell is converged to about 0.3% by its stress, with any steps made between relaxations in fixed cells.", "The space group and the ground state are the bulk crystal's, as are the sizes of the errors in the later notes, though their warnings about the method hold for the layer too.", "The remaining notes are on the crystal's structure and ground state.", "Without a U, the gap in r²SCAN+rVV10 of a compound with moments on an open d shell can be several times too narrow.", "r²SCAN+rVV10 can choose the wrong magnetic order, or give one to a crystal that really has none."], "caution": "Some of these results are doubtful; see the notes after them.", "values": {"exfoliation_energy_meV_per_Å2": 15.7, "exfoliation_energy_meV_per_atom": 25, "layer_band_gap_eV": 2.9, "layer_gap_is_direct": null, "layer_least_direct_gap_eV": 2.94, "layer_least_direct_gap_at": "a point 0.4 of the way from Γ to X", "layer_band_gap_hse06_eV": 4.44, "layer_ionisation_energy_eV": 4.67, "layer_electron_affinity_eV": 1.76, "layer_magnetic_order": "antiferromagnetic", "layer_thickness_between_outermost_nuclei_Å": 9.85, "layer_strain_when_freed_percent": {"least": -5.2, "greatest": 2.9}, "layer_spacing_in_the_crystal_Å": 8.14, "shortest_contact_between_layers_Å": 2.7}, "structure": {"free_layer": {"layer_group_in_its_standard_setting": "p2_1/b11", "cell": {"a": 9.126, "b": 13.015, "gamma": 90.0}, "columns": ["element", "x", "y", "height_Å", "moment_within_its_sphere_μB"], "atoms": [["Mn", 0.5696, 0.3859, -0.194, 4.05], ["Mn", 0.9304, 0.8859, -0.194, 4.05], ["Mn", 0.0696, 0.1141, 0.194, -4.05], ["Mn", 0.4304, 0.6141, 0.194, -4.05], ["C", 0.6484, 0.8265, -4.098, 0.0], ["C", 0.8516, 0.3265, -4.098, 0.0], ["C", 0.7273, 0.8231, -2.85, 0.01], ["C", 0.7727, 0.3231, -2.85, 0.01], ["C", 0.5867, 0.5423, -2.473, 0.0], ["C", 0.9133, 0.0423, -2.473, 0.0], ["C", 0.5332, 0.0721, -1.854, 0.0], ["C", 0.9668, 0.5721, -1.854, 0.0], ["C", 0.108, 0.5696, -1.213, -0.01], ["C", 0.392, 0.0696, -1.213, -0.01], ["C", 0.2414, 0.8076, -1.195, 0.01], ["C", 0.2586, 0.3076, -1.195, 0.01], ["C", 0.7414, 0.6924, 1.195, -0.01], ["C", 0.7586, 0.1924, 1.195, -0.01], ["C", 0.608, 0.9304, 1.213, 0.01], ["C", 0.892, 0.4304, 1.213, 0.01], ["C", 0.0332, 0.4279, 1.854, 0.0], ["C", 0.4668, 0.9279, 1.854, 0.0], ["C", 0.0867, 0.9577, 2.473, 0.0], ["C", 0.4133, 0.4577, 2.473, 0.0], ["C", 0.2273, 0.6769, 2.85, -0.01], ["C", 0.2727, 0.1769, 2.85, -0.01], ["C", 0.1484, 0.6735, 4.098, 0.0], ["C", 0.3516, 0.1735, 4.098, 0.0], ["N", 0.7116, 0.3204, -1.842, 0.01], ["N", 0.7884, 0.8204, -1.842, 0.01], ["N", 0.5544, 0.5319, -1.328, 0.0], ["N", 0.9456, 0.0319, -1.328, 0.0], ["N", 0.1154, 0.8238, -1.105, -0.01], ["N", 0.3846, 0.3238, -1.105, -0.01], ["N", 0.2211, 0.5682, -0.703, 0.0], ["N", 0.2789, 0.0682, -0.703, 0.0], ["N", 0.7211, 0.9318, 0.703, 0.0], ["N", 0.7789, 0.4318, 0.703, 0.0], ["N", 0.6154, 0.6762, 1.105, 0.01], ["N", 0.8846, 0.1762, 1.105, 0.01], ["N", 0.0544, 0.9681, 1.328, 0.0], ["N", 0.4456, 0.4681, 1.328, 0.0], ["N", 0.2116, 0.1796, 1.842, -0.01], ["N", 0.2884, 0.6796, 1.842, -0.01], ["H", 0.726, 0.8246, -4.926, 0.0], ["H", 0.774, 0.3246, -4.926, 0.0], ["H", 0.5752, 0.7605, -4.153, 0.0], ["H", 0.9248, 0.2605, -4.153, 0.0], ["H", 0.5857, 0.8976, -4.147, 0.0], ["H", 0.9143, 0.3976, -4.147, 0.0], ["H", 0.5201, 0.0863, -2.922, 0.0], ["H", 0.9798, 0.5863, -2.922, 0.0], ["H", 0.5894, 0.9991, -1.698, 0.0], ["H", 0.9106, 0.4991, -1.698, 0.0], ["H", 0.5984, 0.1339, -1.418, 0.0], ["H", 0.9016, 0.6339, -1.418, 0.0], ["H", 0.0984, 0.3661, 1.418, 0.0], ["H", 0.4016, 0.8661, 1.418, 0.0], ["H", 0.0894, 0.5009, 1.698, 0.0], ["H", 0.4106, 0.0009, 1.698, 0.0], ["H", 0.0201, 0.4137, 2.922, 0.0], ["H", 0.4799, 0.9137, 2.922, 0.0], ["H", 0.0857, 0.6024, 4.147, 0.0], ["H", 0.4143, 0.1024, 4.147, 0.0], ["H", 0.0752, 0.7395, 4.153, 0.0], ["H", 0.4248, 0.2395, 4.153, 0.0], ["H", 0.226, 0.6754, 4.926, 0.0], ["H", 0.274, 0.1754, 4.926, 0.0], ["S", 0.6325, 0.5529, -4.011, 0.0], ["S", 0.8675, 0.0529, -4.011, 0.0], ["S", 0.0839, 0.2843, -1.303, 0.0], ["S", 0.4161, 0.7843, -1.303, 0.0], ["S", 0.5839, 0.2157, 1.303, 0.0], ["S", 0.9161, 0.7157, 1.303, 0.0], ["S", 0.1325, 0.9471, 4.011, 0.0], ["S", 0.3675, 0.4471, 4.011, 0.0]], "relaxed_in": "r²SCAN+rVV10"}, "bulk_crystal": {"cell": {"a": 8.885, "b": 8.873, "c": 13.722, "beta": 113.6}, "sites": [["Mn", "4e", 0.0146, 0.0496, 0.3884], ["C", "4e", 0.1383, 0.7203, 0.3463], ["C", "4e", 0.1416, 0.6068, 0.609], ["C", "4e", 0.2069, 0.0424, 0.1117], ["C", "4e", 0.3069, 0.0928, 0.6041], ["C", "4e", 0.3512, 0.2952, 0.8887], ["C", "4e", 0.4828, 0.7461, 0.5849], ["N", "4e", 0.0908, 0.727, 0.6056], ["N", "4e", 0.1072, 0.6577, 0.8657], ["N", "4e", 0.167, 0.0543, 0.5638], ["N", "4e", 0.2168, 0.1678, 0.3652], ["H", "4e", 0.1311, 0.1248, 0.1304], ["H", "4e", 0.2082, 0.0693, 0.0343], ["H", "4e", 0.332, 0.0472, 0.1727], ["H", "4e", 0.3968, 0.6694, 0.0358], ["H", "4e", 0.4615, 0.6405, 0.5403], ["H", "4e", 0.4649, 0.729, 0.6584], ["S", "4e", 0.1795, 0.5498, 0.3211], ["S", "4e", 0.4944, 0.1465, 0.6519]], "relaxed_in": "r²SCAN+rVV10", "starting_structure": "a measured one from the Crystallography Open Database"}}, "ground_state": {"method": "r²SCAN+rVV10", "program": "dft", "energy_above_hull_meV_per_atom": 245, "magnetic_order": "antiferromagnetic"}, "notes_on_the_results": {"notes": ["The layer changes its shape when it's freed, with atoms moving by up to 1.6 Å.", "The layer's gap comes out indirect, with its valence top at Γ and its conduction bottom at X, but by under 0.1 eV, too little for the method to settle.", "In HSE06, by the DFT code, at the same positions and without spin–orbit coupling, the layer's gap is 4.44 eV. The crystal's gap in HSE06 is 4.47 eV."]}, "run_times": {"this_property": ["r²SCAN+rVV10 single point, 19 runs (76 atoms, spin-polarised): from 29 s to 1.8 min (both of those: 24 k-points) on 16 vCPUs, summing to 20 min.", "r²SCAN+rVV10 relaxation in a fixed cell, 11 runs (76 atoms, spin-polarised): from 81 s (24 k-points, 10 steps) to 9.7 min (6 k-points, cell with vacuum, 18 steps) on 16 vCPUs, summing to 48 min.", "r²SCAN+rVV10 single point with band energies, 2 runs (76 atoms, 6 k-points, spin-polarised, cell with vacuum): 3.6 min (bands at 35 k-points) and 6.1 min (bands at 32 k-points) on 16 vCPUs (Intel Xeon).", "HSE06 single point with band energies, 2 runs (76 atoms, bands at 2 k-points, spin-polarised): 3.1 min (8 k-points) and 4.5 min (4 k-points, cell with vacuum) on 32 vCPUs (Intel Xeon).", "Together these used 25 vCPU-hours."]}}